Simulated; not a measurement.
{"formula": "BaAc2BeS5", "space_group": "I4/mcm", "property": "refractive index and optical absorption", "method": {"name": "r²SCAN by independent particles, moved to HSE06's gap, without excitons, local fields, phonons or spin–orbit coupling", "program": "dft", "known_error": "In our tests on 54 crystals with direct gaps over 1.2 eV, it missed the refractive index measured below the gap by 3% on average, while Abbe numbers were about a quarter too high, and absorption near the edge was often only half the measured."}, "notes": ["The onsets share the error of HSE06's gap. In our tests on 150 semiconductors to which it gave 1 to 4 eV, HSE06 missed the measured gap by 0.3 eV on average, and was up to about 1 eV too narrow in ionic ones.", "Coordinates of k are in the reciprocal axes of the conventional cell.", "The remaining notes are on the crystal's structure and ground state.", "The gap in r²SCAN is typically 20 to 30% too narrow, by our tests."], "caution": "Some of these results are doubtful; see the notes after them.", "values": {"refractive_index_at_long_wavelengths": 2.37, "electronic_permittivity": 5.63, "refractive_index_at_589_nm": 2.48, "refractive_index_at_589_nm_by_polarisation": {"across c": 2.49, "along c": 2.45}, "birefringence_at_long_wavelengths": 0.033, "birefringence_at_589_nm": 0.038, "abbe_number": 17, "onset_of_direct_absorption_at_1_per_μm_eV": 3.47, "onset_above_band_gap_eV": 0.33, "onset_of_direct_absorption_at_10_per_μm_eV": 4.12, "direct_absorption_at_589_nm_per_μm": 0, "efficiency_of_an_ideal_solar_cell_0.5_μm_thick_by_direct_absorption_percent": 1.5}, "structure": {"cell": {"a": 8.211, "c": 13.153}, "sites": [["Ba", "4a", 0, 0, 0.25], ["Be", "4b", 0, 0.5, 0.25], ["Ac", "8h", 0.1654, 0.6654, 0], ["S", "4c", 0, 0, 0], ["S", "16l", 0.1404, 0.6404, 0.3537]], "relaxed_in": "r²SCAN", "starting_structure": "a calculated one from the Alexandria database"}, "ground_state": {"method": "r²SCAN", "program": "dft", "energy_above_hull_meV_per_atom": 0, "magnetic_order": "none"}, "notes_on_the_results": {"notes": ["Every transition is moved up by 0.46 eV, which makes the least direct gap 3.19 eV, as in HSE06. The band gap in HSE06 is 3.15 eV, and without phonons nothing is absorbed between the two.", "The transition across r²SCAN's least direct gap, at the zone-boundary point k = (0, 0, 1), is forbidden or nearly so: its Kane energy 2|p|²/m is under 0.01 eV. The first transition at that point whose mean Kane energy is 1 eV or more lies 0.81 eV higher.", "Some polarisation reaches 1 per μm at 3.42 eV, and at 3.85 eV all of them do, a spread of 0.43 eV. By axis, it is first reached at 3.42 eV across c and 3.85 eV along c.", "Up to 10 eV, the mean ε₂, smoothed by 0.1 eV, has a peak of 11 at 6.7 eV.", "Sunlight (AM1.5G) offers 1.2 mA/cm² above the band gap of 3.15 eV, of which a film 500 nm thick on a mirror, with no reflection at its front, absorbs 0.6. With only the radiative loss of a perfect absorber with that gap, a film's efficiency would be 1.5%.", "Spin–orbit coupling, which is left out, narrows the least direct gap by 0.07 eV, and may move the onsets by as much."]}, "run_times": {"this_property": ["HSE06 single point with band energies (18 atoms, 3×3×3 k-mesh, bands at 5 k-points): 18 s on 32 vCPUs (AMD EPYC).", "r²SCAN single point with independent-particle optics, 2 runs (18 atoms, 75 k-points): 58 s (1 k-point for the optics, 94 empty bands) and 23 min (139 empty bands, k·p interpolation between the k-points) on 4 vCPUs (Intel Xeon).", "Together these used 1.8 vCPU-hours."]}}